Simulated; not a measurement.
{"formula": "PtAu3In2", "space_group": "C2/m", "property": "plasma frequency and Fermi velocity", "method": {"name": "r²SCAN", "program": "The DFT code and BoltzTraP2 26.3.1", "known_error": "In our tests on 28 metals, its plasma frequencies missed the measured ones by 13% in the median and were mostly too high, most of all in the magnets Fe and FeSn, at 1.7 and 2.6 times the measured."}, "notes": ["BoltzTraP2 interpolated the bands from 1990 irreducible k-points. The sums over the Fermi surface are at 300 K, without spin–orbit coupling. The plasma frequency is Drude's, unscreened. All electrons are taken to have one mean free path λ, which isn't calculated. Correlations that make electrons heavier are left out."], "values": {"plasma_frequency_eV": 5.69, "rms_fermi_velocity_1e5_m_per_s": 8.81, "resistivity_times_mean_free_path_1e-16_ohm_m2": 14.4, "lowest_plasma_frequency_eV": 5.34, "highest_plasma_frequency_eV": 6.14, "resistivity_times_mean_free_path_along_best_axis_1e-16_ohm_m2": 12.7, "resistivity_times_mean_free_path_along_worst_axis_1e-16_ohm_m2": 17.5}, "structure": {"cell": {"a": 13.43, "b": 3.426, "c": 10.647, "beta": 109.41}, "sites": [["Pt", "4i", 0.1074, 0, 0.0206], ["Au", "4i", 0.0632, 0, 0.405], ["Au", "4i", 0.2763, 0, 0.6195], ["Au", "4i", 0.3857, 0, 0.3548], ["In", "4i", 0.2286, 0, 0.8608], ["In", "4i", 0.4801, 0, 0.8265]], "relaxed_in": "r²SCAN", "starting_structure": "a calculated one from the Alexandria database"}, "ground_state": {"method": "r²SCAN", "program": "dft", "energy_above_hull_meV_per_atom": 73, "magnetic_order": "none"}, "notes_on_the_results": {"notes": ["The plasma frequency is 6.14 eV at 8° from [101], 5.57 along b and 5.34 at 6° from [10−1], with a root mean square of 5.69. On their own k-mesh, these sums have 0.31 states per eV and atom at the Fermi level.", "The resistivity times λ is 12.7 × 10⁻¹⁶ Ω m² at 7° from [101], 13.7 along b and 17.5 at 7° from [10−1], with a harmonic mean of 14.4."]}, "run_times": {"this_property": ["r²SCAN single point with band energies, 9 runs (12 atoms, 225 k-points): from 15 s (bands at 263 k-points) to 36 s (bands at 320 k-points) on 16 vCPUs, summing to 4.1 min.", "BoltzTraP2, band interpolation and Boltzmann transport, 4 runs (12 atoms, 6 bands): from 12 s (111 irreducible k-points) to 29 s (1,990 irreducible k-points) on 4 vCPUs (Intel Xeon), summing to 71 s.", "Together these used 71 vCPU-minutes."]}}